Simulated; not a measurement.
{"formula": "Cs2UI6", "space_group": "Fm-3m", "property": "orbital make-up of the electronic states", "method": {"name": "r²SCAN+U (U = 1 eV on uranium), with Löwdin's projections of the states", "program": "dft", "known_error": "We haven't tested it with a U on an f shell, and without a U another choice of orbitals often changes a share by 10 to 60% of itself, and typically moves a centre by 0.1 eV, or by 0.3 for an early metal's d and 0.7 for a metal's p."}, "notes": ["The DFT code projects the states on free atoms' orbitals, made orthogonal by Löwdin's method, and our own script averages over energy, so counts and shares are approximate.", "A shell's centre is the mean energy of the middle 80% of its filled states, over all its element's atoms, and its marks are the means around their 10% and 90% points. Its count includes its share of the bonds, so a formally empty shell has one too.", "Energies are from the valence-band top, and states are counted down to −12 eV, or −17 for Cs 5p, U 6d and I 5p. A shell may have gaps between its marks, so its centre is a mean and needn't be a level. Weight in a distant band can pull a mark far out, and the centre too.", "The U lowers the filled states of the shell that it acts on and raises the empty ones, so these figures depend on its size.", "In reality the 5f states of U are much changed by spin–orbit coupling and by correlation, which are left out, so their figures are only a rough guide.", "The shares of the highest filled and the lowest empty state are means over any states that are degenerate with them. Those within 0.3 eV can differ, since a flatter band nearby can outweigh that state.", "The rest of the states lies in shells that aren't named, such as most elements' outer s, or in no orbital, as between the atoms. Most metals' empty p shells aren't projected on, so their neighbours' counts and shares take in part of that weight.", "The empty d shell of Cs isn't projected on, so the other atoms' shares take in part of that weight.", "The d shell of U is wide enough to take in part of the neighbours' states, so its weight in the filled states can be too high.", "These states are calculated without spin–orbit coupling, which would split Cs 5p and I 5p.", "The remaining notes are on the crystal's structure and ground state.", "The ground state's moments on uranium are the spins alone, without the orbital moments that spin–orbit coupling brings. The real moments on uranium, and their order, may be quite different, or they may vanish.", "In our tests on UO₂, CeO₂ and CeF₃, the gap in r²SCAN+U was about 1 to 3 eV too narrow (against the measured gaps in Chen and Kaltsoyannis, J. Phys. Chem. C 126, 11426, 2022; Lukens et al., Chemical Science, 2023; and Itoh et al., Journal of Luminescence, 2009).", "With spin–orbit coupling a gap in r²SCAN+U is usually too narrow, so it needn't be nearer the real one than the gap without.", "r²SCAN+U can choose the wrong magnetic order, or give one to a crystal that really has none."], "caution": "The crystal's structure or ground state is in some doubt; see the notes after the results.", "structure": {"cell": {"a": 12.071}, "sites": [["Cs", "8c", 0.25, 0.25, 0.25], ["U", "4a", 0, 0, 0], ["I", "24e", 0.2501, 0, 0]], "relaxed_in": "r²SCAN+U (U = 1 eV on uranium)", "starting_structure": "a calculated one, made by putting other elements into a structure from the Materials Project or the Crystallography Open Database and relaxing it with the learned potential PET-OMat"}, "values": {"filled_shells": {"Cs 5p": {"electrons_per_atom": 6.0, "centre_eV": -7.57, "lower_mark_eV": -7.6, "upper_mark_eV": -7.6}, "U 6d": {"electrons_per_atom": 2.4, "centre_eV": null, "lower_mark_eV": null, "upper_mark_eV": -1.3}, "U 5f": {"electrons_per_atom": 2.8, "centre_eV": -0.62, "lower_mark_eV": -1.3, "upper_mark_eV": -0.1}, "I 5p": {"electrons_per_atom": 5.3, "centre_eV": -1.22, "lower_mark_eV": -2.2, "upper_mark_eV": -0.3}}, "shares_within_0.3_eV_of_the_valence_band_top_percent": {"I 5p": 72, "U 5f": 27, "the rest": 1}, "shares_within_0.3_eV_of_the_conduction_band_bottom_percent": {"U 5f": 90, "I 5p": 9, "the rest": 1}, "shares_of_the_highest_filled_state_percent": {"I 5p": 66, "U 5f": 34, "the rest": 1}, "shares_of_the_lowest_empty_state_percent": {"U 5f": 94, "I 5p": 6, "the rest": 1}}, "ground_state": {"method": "r²SCAN+U", "program": "dft", "energy_above_hull_meV_per_atom": 0, "magnetic_order": "antiferromagnetic", "kind_of_order_is_decided_in_this_method": false}, "notes_on_the_results": {"notes": ["Part of U 6d lies far down, among the s bands, which pull its lower mark down to −11.4 eV, and can pull its centre too, which comes out at −2.95 eV, so neither is given as a value.", "The highest energy at which Cs 5p holds most of the states is −7.55 eV, and the next band begins 4.45 eV above that.", "The remaining notes are on the crystal's structure and ground state.", "The magnetic order is undecided, since the states that were compared may fill their orbitals differently.", "An earlier run with moments ended about 35 meV per atom below the ground state that is given, in a state of the electrons that the final runs didn't find again. So the crystal's energy is probably too high by about that, and the differences between its magnetic orders are in doubt.", "An order of the f orbitals strains the crystal by up to 1.3% and shifts atoms by up to 0.02 Å, which is averaged out in the structure that is given.", "The electrons with a U may settle in several states, and this is the lowest that a search found in this cell. An order of f orbitals can distort a crystal far more here than it really does.", "The ground state's band edges weren't searched for again with spin–orbit coupling, so its gap with that may be too wide."]}, "run_times": {"this_property": ["r²SCAN+U single point with density of states (18 atoms, 3×3×3 k-mesh, 245-point k-mesh for the density of states, spin-polarised): 99 s on 16 vCPUs (Intel Xeon)."]}}